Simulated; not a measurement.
{"formula": "K2Mg2AsP", "space_group": "P4mm", "property": "doping limits", "method": {"name": "r²SCAN+rVV10 supercells of the charged native defects, at one k-point, corrected for their size, and set against HSE06's band edges", "program": "VASP 6.6.1, with our DFT code for the band edges and the permittivity, and pydefect 0.10.1 for the correction", "known_error": "Where two crystals' limits differed by 0.75 eV or more, the one with the lower value had reached the higher measured carrier density in 26 of 26 p-type pairs, mostly against three oxides, and 36 of 47 n-type ones, and in wide gaps the limits can be too hopeful by 0.7 eV or more."}, "notes": ["The limits are from vacancies of K, Mg, As and P; interstitial K, Mg, As and P; the antisites P on K, P on Mg, As on K, As on Mg, K on P, K on As, Mg on P, Mg on As, Mg on K and K on Mg. Net charges are in brackets, with any spin. With its electrons paired, each is taken at its usual charges, or, if it has none, at growing charges of both signs, up to one that is too great for it, and beyond 4 only as far as its ions' full charges lead. Unpaired electrons are tried where one of those states has a level for them. A listed state needn't be the defect's stable one anywhere in the gap, and at a high charge may include carriers that the host traps beside it. The supercell has 48 atoms, and its images lie 11.8 Å apart. There, at one mean-value k-point, away from Γ, VASP relaxed 198 defect structures with PBEsol, and then, with r²SCAN+rVV10, each defect's best at each charge that it held. A relaxation stops, often at its first step in the second functional, once it is predicted to gain under 4 meV more in the first or 8 meV in the second, and that gain is counted. One that runs out of steps may have up to 50 meV left. The size correction (after Kumagai and Oba) uses a static permittivity of 8.2 to 11.2 by axis.", "A limit is the Fermi level at which the first of these native defects costs nothing, and says nothing of whether a dopant dissolves or is shallow.", "The remaining notes are on the crystal's structure and ground state.", "The gap in r²SCAN+rVV10 is typically 20 to 30% too narrow, by our tests."], "values": {"host_band_gap_eV": 2.27, "p_type_limit_above_valence_band_eV": -0.42, "n_type_limit_below_conduction_band_eV": -0.19, "growth_for_these_limits": "the best for each doping"}, "structure": {"cell": {"a": 4.481, "c": 7.607}, "sites": [["K", "1a", 0, 0, 0], ["K", "1b", 0.5, 0.5, 0.2791], ["Mg", "2c", 0.5, 0, 0.645], ["As", "1a", 0, 0, 0.4495], ["P", "1b", 0.5, 0.5, 0.8278]], "relaxed_in": "r²SCAN+rVV10", "starting_structure": "a calculated one from the Open Quantum Materials Database"}, "ground_state": {"method": "r²SCAN+rVV10", "program": "our DFT code", "energy_above_hull_meV_per_atom": 2, "magnetic_order": "none"}, "notes_on_the_results": {"notes": ["Aligned by the mean electrostatic potential, HSE06's valence-band top lies 0.25 eV below r²SCAN+rVV10's, and its conduction-band bottom level with r²SCAN+rVV10's, whose gap is 2.03 eV with the supercell's settings. The chemical potentials are bounded by the crystal's competing phases, calculated in our DFT code with r²SCAN+rVV10 at 0 K. Any lower form of its own formula is ignored. These energies put the crystal 2 meV per atom above its competing phases of other formulas, which is within the functional's error, so it is taken as level with them, which narrows the chemical potentials' range or fixes them.", "p-type limit: −0.42 eV, counted from the valence-band top into the gap, and so inside the band. Only with the Fermi level there would the P vacancy (3+), P on Mg (3+) and Mg on K (+) cost nothing. This is with chemical potentials, counted from the elements at 0 K, of −0.74 eV for K, −0.89 eV for Mg, −0.93 eV for As and −0.82 eV for P, in equilibrium with solid KMgAs from the Materials Project and solid KMgP from the Materials Project.", "In that growth, with the Fermi level at the valence-band top, the formation energies, in the order in which the donors would pin it, are 1.25 eV for the P vacancy (3+), 1.25 eV for P on Mg (3+), 0.42 eV for Mg on K (+), 1.27 eV for the As vacancy (3+), 1.51 eV for As on Mg (3+), 1.04 eV for the P vacancy (2+, spin 1/2), 1.04 eV for the As vacancy (2+, spin 1/2), 1.50 eV for As on Mg (2+, spin 1/2), 1.59 eV for interstitial Mg (2+), 1.64 eV for P on Mg (2+, spin 1/2), 2.47 eV for interstitial P (3+), 3.36 eV for K on As (4+), 2.53 eV for interstitial As (3+), 3.42 eV for K on P (4+), 0.90 eV for interstitial K (+), 1.83 eV for interstitial As (2+, spin 1/2), 1.83 eV for interstitial P (2+, spin 1/2), 2.83 eV for K on As (3+, spin 1/2), 2.87 eV for K on P (3+, spin 1/2), 2.01 eV for As on K (2+), 3.22 eV for Mg on P (3+), 3.25 eV for Mg on As (3+), 2.25 eV for P on K (2+), 2.98 eV for K on As (2+), 3.03 eV for K on P (2+), 1.53 eV for the As vacancy (+), 1.53 eV for the P vacancy (+), 3.14 eV for Mg on As (2+, spin 1/2), 3.33 eV for Mg on P (2+, spin 1/2), 1.77 eV for As on Mg (+), 1.92 eV for interstitial As (+), 2.01 eV for As on K (+, spin 1/2), 2.05 eV for interstitial P (+), 2.18 eV for P on Mg (+), 2.37 eV for interstitial Mg (+, spin 1/2), 3.11 eV for P on K (+, spin 1/2), 3.83 eV for Mg on P (+, spin 1), 3.83 eV for Mg on As (+, spin 1), 4.37 eV for K on As (+, spin 1/2) and 4.40 eV for K on P (+, spin 1/2). Where a defect costs more at a greater charge, by these energies it never takes that charge with the Fermi level in the gap. Around the P vacancy (3+), its 4 nearest Mg (at first 2.64 Å away) move about 0.35 Å outwards.", "n-type limit: −0.19 eV, counted from the conduction-band bottom into the gap, and so inside the band. Only with the Fermi level there would the K vacancy (−) and the Mg vacancy (2−) cost nothing. By HSE06's edges that is too near the edge to tell whether n-type doping is hindered. This is with chemical potentials, counted from the elements at 0 K, of 0.00 eV for K, −0.27 eV for Mg, −2.29 eV for As and −2.17 eV for P, in equilibrium with elemental K, solid KMgAs from the Materials Project and solid KMgP from the Materials Project.", "In that growth, with the Fermi level at the conduction-band bottom, the formation energies, in the order in which the acceptors would pin it, are 0.19 eV for the K vacancy (−), 0.37 eV for the Mg vacancy (2−), 3.75 eV for As on K (4−), 3.76 eV for P on K (4−), 1.02 eV for K on Mg (−), 3.44 eV for Mg on P (3−), 3.50 eV for As on K (3−, spin 1/2), 3.62 eV for Mg on As (3−), 3.63 eV for P on K (3−, spin 1/2), 3.81 eV for the P vacancy (3−, spin 1), 5.08 eV for the P vacancy (4−, spin 1/2), 4.03 eV for the As vacancy (3−, spin 1), 2.75 eV for P on K (2−), 2.81 eV for As on K (2−), 2.81 eV for Mg on P (2−, spin 1/2), 2.89 eV for the P vacancy (2−, spin 1/2), 2.96 eV for Mg on As (2−, spin 1/2), 4.63 eV for interstitial As (3−), 7.44 eV for K on P (4−), 7.69 eV for K on As (4−), 5.89 eV for K on P (3−, spin 1/2), 2.00 eV for the Mg vacancy (−, spin 1/2), 4.11 eV for interstitial As (2−, spin 1/2), 6.24 eV for interstitial P (3−), 2.38 eV for the P vacancy (−), 2.43 eV for the As vacancy (−, spin 1), 4.97 eV for K on P (2−, spin 1), 2.63 eV for Mg on P (−, spin 1), 5.26 eV for K on As (2−), 2.80 eV for Mg on As (−, spin 1), 2.81 eV for interstitial P (−), 3.20 eV for interstitial As (−), 3.53 eV for P on K (−, spin 1/2), 3.54 eV for As on K (−, spin 1/2), 4.39 eV for K on P (−, spin 1/2) and 4.50 eV for K on As (−, spin 1/2). Where a defect costs more at a greater charge, by these energies it never takes that charge with the Fermi level in the gap. Around the K vacancy (−), its nearest As (at first 3.42 Å away) moves about 0.1 Å outwards, its 4 nearest P (at first 3.43 Å away) move about 0.05 Å outwards, its 4 nearest Mg (at first 3.51 Å away) move about 0.1 Å inwards, and its 4 nearest K (at first 3.81 Å away) move about 0.2 Å inwards.", "P on K (4+), P on K (3+), As on K (4+), As on K (3+), Mg on P (5+), Mg on P (4+), Mg on As (5+) and Mg on As (4+) are left out, since each doesn't hold that charge here, and takes electrons from the valence band or from distant atoms. The As vacancy (2−), the As vacancy (4−), interstitial P (2−) and K on As (3−) are left out, since each doesn't hold that charge here, and gives electrons to the conduction band or to distant atoms. Whether a defect holds a charge was tested only in PBEsol or r²SCAN, so a state that is left out might be held with the Fermi level between r²SCAN's band edge and HSE06's. The p-type limit lies beyond r²SCAN's own band edge, so such a state could pin the Fermi level sooner. A hole or an electron in a wide orbital that is made of a band's own states is taken to move with that band's edge from r²SCAN to HSE06. The formation energies above include that change, which is 0.25 eV for the Mg vacancy (−, spin 1/2) and −0.01 eV for K on As (4−)."]}, "run_times": {"this_property": ["Our DFT code, r²SCAN single point, 2 runs (6 atoms): 7 s (75 k-points) and 12 s (294 k-points) on 4 vCPUs (Intel Xeon).", "Our DFT code, r²SCAN single point with band energies, 3 runs (6 atoms): from 5 s (128 k-points, bands at 4 k-points) to 18 s (75 k-points, bands at 64 k-points) on 4 vCPUs, summing to 29 s.", "Our DFT code, HSE06 single point with band energies (6 atoms, 75 k-points, bands at 2 k-points): 14 s on 16 vCPUs (AMD EPYC).", "Our DFT code, r²SCAN DFPT Γ-point phonons, permittivity and Born charges with their ground state (6 atoms, 100 k-points, further k-points of its own for the field's response): 39 s on 4 vCPUs (AMD EPYC).", "pydefect, finite-size charge corrections, 285 runs: 2 to 3 s each on 4 vCPUs, summing to 11 min.", "Its runs, timed or not, include those on the perfect crystal, and any on an element, but not those behind its hull of competing phases."]}}